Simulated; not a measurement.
{"material": "amorphous Sb₅₃Te₂₈S₁₉", "nominal_atomic_percent": {"S": 19.0, "Sb": 53.0, "Te": 28.0}, "how_its_cells_were_made": "A learned potential (a NEP) cooled 6 melts of about 100 atoms (starting temperature 1200 K) at 0.7 to 2.1 K/ps, under 0.3 GPa, and another, PET-MAD, annealed them. VASP, in r²SCAN+rVV10 without spin, then relaxed each glass's atoms and volume at 0 K. The melts were cooled under a load, which was chosen to bring six trial glasses near their measured densities. So fast a quench leaves more disorder than a real glass has, and the composition may really crystallise or unmix.", "cell": "Number 6 of 6. One cell's values scatter about the glass's.", "atoms_in_the_cell": {"S": 19, "Sb": 54, "Te": 28}, "structure": {"method": "A learned potential's quench, last relaxed in r²SCAN+rVV10 by our DFT code.", "cubic_cell_side_angstrom": 14.788, "positions_angstrom": {"S": [[11.4, 1.84, 2.74], [5.59, 5.04, 11.95], [12.18, 9.09, 4.58], [4.2, 4.69, 3.32], [9.43, 13.75, 2.17], [11.34, 5.74, 6.07], [0.18, 10.51, 6.64], [5.65, 13.71, 4.22], [9.2, 7.37, 1.32], [11.92, 12.76, 14.04], [2.22, 11.87, 12.1], [0.29, 11.55, 0.47], [7.08, 2.58, 7.36], [8.74, 1.24, 4.99], [4.73, 7.71, 9.69], [12.33, 1.23, 6.15], [5.79, 1.07, 13.41], [6.74, 4.54, 0.89], [0.05, 1.34, 3.41]], "Sb": [[11.4, 3.44, 9.07], [11.36, 3.09, 11.98], [4.27, 14.04, 12.38], [6.22, 3.41, 9.56], [14.05, 2.3, 8.59], [11.05, 13.99, 11.93], [14.73, 0.57, 14.2], [1.52, 14.23, 1.59], [9.22, 4.23, 6.78], [14.27, 12.66, 13.15], [3.29, 13.75, 5.03], [3.8, 6.78, 4.58], [10.21, 7.81, 9.18], [7.97, 8.33, 3.49], [0.01, 12.98, 6.36], [3.14, 5.01, 11.39], [8.61, 3.46, 12.71], [8.85, 11.67, 3.32], [3.55, 2.19, 9.17], [14.19, 6.55, 13.16], [7.25, 6.78, 0.02], [1.41, 8.28, 1.91], [11.23, 10.16, 13.29], [0.82, 4.25, 0.35], [8.22, 5.68, 9.14], [10.29, 11.41, 10.81], [3.93, 12.18, 7.39], [2.42, 10.75, 14.28], [5.55, 11.42, 3.22], [1.69, 1.27, 12.02], [1.63, 3.28, 3.11], [7.79, 14.56, 6.82], [2.96, 6.17, 0.66], [13.02, 2.75, 4.4], [12.31, 13.31, 7.88], [7.12, 0.01, 0.53], [10.93, 14.63, 4.13], [6.94, 1.77, 3.32], [0.08, 10.29, 9.57], [3.65, 10.21, 10.67], [6.05, 11.92, 11.09], [7.52, 1.23, 11.12], [11.58, 10.54, 2.65], [13.88, 6.76, 7.28], [13.51, 7.89, 0.83], [6.56, 7.3, 11.28], [6.32, 7.38, 7.7], [3.09, 3.18, 13.69], [12.1, 10.54, 8.72], [8.67, 3.84, 2.23], [2.59, 9.85, 6.21], [5.43, 3.53, 5.32], [10.99, 6.99, 4.02], [11.42, 5.59, 13.46]], "Te": [[9.37, 1.82, 0.09], [1.25, 7.8, 8.89], [3.92, 5.6, 7.16], [9.55, 0.45, 9.04], [12.84, 5.57, 2.25], [9.48, 12.28, 6.09], [2.56, 11.15, 3.63], [3.33, 1.74, 6.32], [7.5, 5.82, 4.88], [5.06, 14.64, 9.59], [5.63, 8.26, 1.9], [9.99, 7.63, 12.06], [13.46, 14.35, 10.35], [3.5, 1.47, 2.06], [8.25, 13.0, 13.27], [6.11, 9.92, 5.55], [3.94, 12.96, 0.54], [0.96, 6.74, 4.23], [8.51, 10.66, 14.69], [13.98, 9.36, 12.25], [12.7, 5.92, 9.71], [1.72, 13.46, 8.62], [13.21, 12.62, 3.43], [0.37, 4.28, 6.82], [7.87, 9.57, 9.28], [2.69, 7.38, 12.91], [0.08, 3.52, 11.05], [5.44, 9.89, 12.94]]}}, "density": {"method": "The volume that VASP's r²SCAN+rVV10 gave after the learned potential's quench.", "known_error": "It was about 4% under the measured density in 32 chalcogenide glasses and films.", "g_per_cm3": 5.52}, "thermal_conductivity": {"method": "Calculated by the harmonic theory of Allen and Feldman, in r²SCAN+rVV10 without spin, by our plane-wave PAW DFT code. That relaxed the cell's atoms again at its volume, to 0.003 eV/Å, and found its force constants by perturbation theory, at 300 eV and Γ. They were interpolated to 4×4×4 wavevectors. The long-ranged forces of the Born charges are left out in this cell, where the filled and empty levels at that k-point, which may be a defect's, lie within 0.5 eV, and the levels there are smeared by 0.05 eV. A mode's diffusivity sums its couplings to the others by the heat flux, and we gave that sum's delta function a Gaussian's standard deviation of 0.32 meV, which is four spacings of the lower half of the modes. The modes have Bose–Einstein statistics, and the structure is frozen at every temperature. Anharmonicity, the long free paths of sound waves, any electrons' heat and a film's interfaces are left out.", "known_error": "It usually reads low, and it failed its check on changes. For about 35 chalcogenide glasses and films at room temperature, it gave a median of about 0.75 of the measured value, and 0.6 to 1.15 for eight in ten. Most bulk selenides read about 0.7, as did Ge₂Sb₂Te₅, the best-measured film, while one laboratory's films and two Te-rich glasses mostly read high. It followed the changes among bulk Ge–Ga–Se glasses, but among like tellurides it did worse than assuming none. Other temperatures are unchecked, and many such glasses soften or crystallise below 600 K.", "at_300_k_w_per_m_k": 0.169, "along_x_y_and_z_at_300_k_w_per_m_k": [0.173, 0.171, 0.162], "by_temperature_w_per_m_k": {"100 K": 0.155, "150 K": 0.163, "200 K": 0.166, "250 K": 0.168, "300 K": 0.169, "400 K": 0.17, "500 K": 0.17, "600 K": 0.17}}, "notes_on_the_results": {"remarks": ["2 of the 6 melts showed Bragg peaks at first, and ended amorphous only when cooled again, faster."]}, "run_times": ["r²SCAN+rVV10 relaxation, perturbation theory and Allen–Feldman sums in our DFT code (101 atoms): 1,008 s on 16 vCPUs (AMD EPYC)."]}